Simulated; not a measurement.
{"formula": "CoRh5Al6", "space_group": "Immm", "property": "Bader charges", "method": {"name": "r²SCAN, with Bader's analysis of the density", "program": "our DFT code", "known_error": "In our tests on over 100 crystals, our DFT code's and VASP's mean charges of an element differed by 0.01 e in the median, and by about 0.3 e at most, in perchlorates, where our DFT code's match a calculation with all the electrons."}, "notes": ["Sites are numbered by element in the order of the structure's list, and are given only where an element's atoms differ by 0.05 e or more.", "A Bader charge is not an oxidation state: in a salt it's usually smaller, and in an alloy it also counts how the atoms share the space.", "Our own script averages the atoms' charges, and gives any maximum of the density on a bond between two like atoms of a non-metal or metalloid to those atoms.", "Electrons between the atoms, as in an electride, count as an atom's unless the density has a maximum there.", "The remaining notes are on the crystal's structure and ground state.", "r²SCAN puts the magnetic metals Cr, Fe and Co too low in energy beside many of their compounds, so one that has been made can seem unstable, most of all where that element is among its competing phases.", "r²SCAN can give a metal moments that are too large, or that the real one lacks, and can choose the wrong order."], "values": {"mean_charges_e": {"Co": -1.28, "Rh": -2.22, "Al": 2.07}, "charges_of_unlike_sites_e": {"Rh1": -2.32, "Rh2": -2.03, "Rh3": -2.37}, "mean_basin_volumes_Å3": {"Co": 16.4, "Rh": 21.8, "Al": 5.1}}, "structure": {"cell": {"a": 4.185, "b": 5.922, "c": 12.565}, "sites": [["Co", "2a", 0, 0, 0], ["Rh", "2d", 0.5, 0, 0.5], ["Rh", "4i", 0, 0, 0.334], ["Rh", "4j", 0.5, 0, 0.1674], ["Al", "4h", 0, 0.257, 0.5], ["Al", "8l", 0, 0.2465, 0.1641]], "relaxed_in": "r²SCAN", "starting_structure": "a calculated one from the Alexandria database"}, "ground_state": {"method": "r²SCAN", "program": "our DFT code", "energy_above_hull_meV_per_atom": 8, "magnetic_order": "antiferromagnetic"}, "run_times": {"this_property": ["Our DFT code, r²SCAN single point with Bader charges (24 atoms, 288 k-points, spin-polarised): 90 s on 16 vCPUs (AMD EPYC)."]}}